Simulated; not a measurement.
{"material": "Hf0.5Zr0.5O2 with La on 6.25% of the cation sites, Ti on 3.12% of the cation sites and compensating vacancies on 1.56% of the O sites, stress-free", "wanted": "its permittivity, stiffness and piezoelectric constants", "series": ["Hf0.5Zr0.5O2 with 2 X on cation sites, 1 Ti on cation sites and 1 anion vacancy, in a cell of 32 formula units, stress-free: the element X changes", "Hf0.5Zr0.5O2 with 2 La on cation sites, 1 X on cation sites and 1 anion vacancy, in a cell of 32 formula units, stress-free: the element X changes", "Fluorite oxides with 2 La on cation sites, 1 Ti on cation sites and 1 anion vacancy, in a cell of 32 formula units, stress-free: the host changes", "Hf0.5Zr0.5O2 with 2n La on cation sites, n Ti on cation sites and n anion vacancies, in a cell of 32 formula units, stress-free: the number n changes"], "method": "Plane-wave PAW DFT in our DFT code, at 0 K, in a neutral periodic cell of 32 formula units, Zr15Hf14La2TiO63, with a smooth cutoff centred at 570 eV (510 in HSE06). Structures were searched with the learned potential PET-MAD, and relaxed on the forces of r²SCAN+rVV10. The cations are in one fixed quasi-random arrangement. Vacancies and guest anions are on the lowest sites that a search of each stress-free phase found. The search for the tetragonal phase leans against forms in which Hf and Zr lose their eighth bond, so such a form can lie lower. The cell's edges are relaxed and its angles held, but for the monoclinic one. Values in r²SCAN, PBEsol, LDA and HSE06 are each relaxed again in that functional, on its own lattice. Gaps are between the last filled and the first empty level on four k-points that include Γ, after a search for lower electronic states. Optical permittivities and Born charges are by perturbation theory, on k-points that our DFT code refines. The ions' harmonic response, the stiffness and the Berry phases are by finite differences on the k-point (¼, ¼, ¼), and in HSE06 on those four points.", "definitions": "Permittivities are relative and at fixed strain, stiffnesses are at fixed field, and piezoelectric constants are the proper ones. All are those of one domain, with no part from moving walls, hopping defects or a change of phase. Axes 1, 2 and 3 are x, y and z, which lie along or near each cell's a, b and c. In the polar phase a is the long axis, and c points along the polarisation as counted from the fluorite structure. The tetragonal phase has a cell like the fluorite's, and its fourfold axis is that of its largest shift, which is usually a. d33f is along c, with the plane across it clamped. A mean is a third of the trace. The effective polar frequency is that at which one vibration with all the Born charges' strength would give the ions' part of the permittivity. The shifts are means along axis 3, for a field or a strain along it, and linearity is tested only there. Coordinations are Hoppe's effective ones.", "known_errors": ["Mean errors of r²SCAN+rVV10 against measurements at room temperature, with marks that were set beforehand: monoclinic and polar fluorites' static permittivity, 17% on 4 values (mark 25%); bulk yttria-stabilised zirconia's static permittivity, 21% on 4 values (mark 20%) and 44% on 1 change with doping, which misses; doped tetragonal and cubic films' static permittivity, 41% on 6 values (mark 25%), which misses; yttria-stabilised zirconia's optical permittivity, 9% on 1 value (mark 10%).", "For HfO2 and its alloys alone, the sizes were off by these amounts: static permittivity −31 to +145% (8 values).", "For ZrO2 and its alloys alone, the sizes were off by these amounts: static permittivity −11 to +27% (6 values); optical permittivity +9% (1 value).", "Laboratories differ by up to about half on these permittivities. Stiffnesses, piezoelectric constants, strained films and uncompensated vacancies weren't checked against measurements.", "Against denser k-meshes, in one or two doped cells, the semilocal permittivities, stiffnesses and e33 moved by 0.2% at most, and the shears' e by under 2%, but the one k-point splits tetragonal HfO2's two equal principal values by up to 6%.", "In 16 polar cells VASP, along our DFT code's patterns of shifts, differed on average by 2.9% in the ions' part of ε33, 3.7% in e33 and 0.6% in C33.", "In 3 doped hafnias, the standard deviation between two or three quasi-random arrangements was 0 to 2% in the monoclinic phase's mean static permittivity, 1 to 5% in the polar one's, 18 to 39% in the tetragonal one's and 7 to 43% in e33.", "In 5 doped zirconias, the standard deviation between two or three quasi-random arrangements was 0 to 1% in the monoclinic phase's mean static permittivity, 1 to 10% in the polar one's, 2 to 7% in the tetragonal one's and 3 to 32% in e33."], "doubts": ["Some of these results are doubtful; see the notes after them."], "phases": {"polar orthorhombic (Pca2₁)": {"mean_static_permittivity": {"r²SCAN+rVV10": 25.1, "r²SCAN": 26.1, "PBEsol": 26.6, "LDA": 24.9, "HSE06": 25.1}, "static_permittivity_11_22_33": {"r²SCAN+rVV10": [21.9, 26.3, 27.3], "r²SCAN": [22.5, 27.5, 28.4], "PBEsol": [23.2, 28.2, 28.3], "LDA": [21.8, 26.4, 26.7], "HSE06": [21.6, 26.2, 27.5]}, "mean_optical_permittivity": {"r²SCAN+rVV10": 4.93, "r²SCAN": 4.9, "PBEsol": 5.37, "LDA": 5.37, "HSE06": 4.55}, "e33_C_per_m2": {"r²SCAN+rVV10": -1.63, "r²SCAN": -1.57, "PBEsol": -1.49, "LDA": -1.66, "HSE06": -1.51}, "e31_C_per_m2": {"r²SCAN+rVV10": -1.76, "r²SCAN": -2.3, "PBEsol": -1.6, "LDA": -1.09, "HSE06": -2.35}, "e32_C_per_m2": {"r²SCAN+rVV10": -1.77, "r²SCAN": -1.86, "PBEsol": -1.65, "LDA": -1.55, "HSE06": -1.78}, "e15_C_per_m2": {"r²SCAN+rVV10": -0.32, "r²SCAN": -0.44, "PBEsol": -0.3, "LDA": -0.17, "HSE06": -0.47}, "e24_C_per_m2": {"r²SCAN+rVV10": 0.67, "r²SCAN": 0.61, "PBEsol": 0.72, "LDA": 0.78, "HSE06": 0.52}, "d33_pm_per_V": {"r²SCAN+rVV10": -2.7, "r²SCAN": -2.1, "PBEsol": -2.5, "LDA": -3.4, "HSE06": -2.0}, "d31_pm_per_V": {"r²SCAN+rVV10": -3.3, "r²SCAN": -6.4, "PBEsol": -3.0, "LDA": -0.6, "HSE06": -7.2}, "d32_pm_per_V": {"r²SCAN+rVV10": -2.8, "r²SCAN": -2.5, "PBEsol": -2.8, "LDA": -2.7, "HSE06": -2.2}, "d15_pm_per_V": {"r²SCAN+rVV10": -4.2, "r²SCAN": -6.8, "PBEsol": -4.2, "LDA": -2.0, "HSE06": -7.6}, "d24_pm_per_V": {"r²SCAN+rVV10": 8.1, "r²SCAN": 7.5, "PBEsol": 9.3, "LDA": 9.5, "HSE06": 6.3}, "d33f_pm_per_V": {"r²SCAN+rVV10": -4.63, "r²SCAN": -4.49, "PBEsol": -4.34, "LDA": -4.64, "HSE06": -4.19}, "C11_C22_C33_GPa": {"r²SCAN+rVV10": [334, 366, 358], "r²SCAN": [290, 360, 356], "PBEsol": [325, 355, 348], "LDA": [370, 375, 362], "HSE06": [276, 367, 362]}, "C23_C13_C12_GPa": {"r²SCAN+rVV10": [121, 103, 130], "r²SCAN": [116, 86, 110], "PBEsol": [120, 106, 130], "LDA": [130, 126, 153], "HSE06": [114, 77, 103]}, "C44_C55_C66_GPa": {"r²SCAN+rVV10": [84, 75, 110], "r²SCAN": [81, 65, 104], "PBEsol": [78, 70, 104], "LDA": [82, 79, 113], "HSE06": [83, 61, 102]}, "Hill_bulk_and_shear_moduli_GPa": {"r²SCAN+rVV10": [196, 99], "r²SCAN": [179, 94], "PBEsol": [193, 93], "LDA": [213, 100], "HSE06": [174, 93]}, "gap_eV": {"r²SCAN+rVV10": 3.39, "r²SCAN": 3.39, "PBEsol": 3.03, "LDA": 3.04, "HSE06": 4.78}, "lattice_constants_A": {"r²SCAN+rVV10": [5.271, 5.063, 5.102], "r²SCAN": [5.291, 5.075, 5.118], "PBEsol": [5.26, 5.057, 5.095], "LDA": [5.212, 5.019, 5.053], "HSE06": [5.287, 5.069, 5.112]}, "what_explains_them_in_r²SCAN+rVV10": {"volume_per_cation_site_A3": 34.04, "density_g_per_cm3": 7.929, "by_element": {"La": {"coordination": 6.6, "bond_A": 2.388, "bader_charge_e": 2.14, "mean_born_charge_e": 4.32, "shift_against_O_pm_per_MV_per_cm": 1.18, "shift_against_O_pm_per_percent_of_strain": -2.28}, "Hf": {"coordination": 6.6, "bond_A": 2.126, "bader_charge_e": 2.72, "mean_born_charge_e": 5.22, "shift_against_O_pm_per_MV_per_cm": 0.9, "shift_against_O_pm_per_percent_of_strain": -1.11}, "Zr": {"coordination": 6.6, "bond_A": 2.146, "bader_charge_e": 2.69, "mean_born_charge_e": 5.34, "shift_against_O_pm_per_MV_per_cm": 0.95, "shift_against_O_pm_per_percent_of_strain": -1.1}, "Ti": {"coordination": 5.7, "bond_A": 2.013, "bader_charge_e": 2.34, "mean_born_charge_e": 5.16, "shift_against_O_pm_per_MV_per_cm": 1.08, "shift_against_O_pm_per_percent_of_strain": -1.92}, "O": {"coordination": 3.3, "bond_A": 2.135, "bader_charge_e": -1.35, "mean_born_charge_e": -2.65}}, "largest_shear_stress_that_the_held_shape_leaves_GPa": 0.5, "anions'_mean_polar_shift_A": 0.273, "vacancies'_and_guest_anions'_sites": [{"what": "anion vacancy", "bonded_sites": ["Hf", "Hf", "La"], "nearest_dopant_A": 2.0}], "effective_polar_frequency_per_cm": 290, "ions'_part_of_the_permittivity_33": {"linear": 22.4, "between fields of ±1 MV/cm": 22.4}, "with_the_ions_clamped": {"e33_C_per_m2": 0.6, "C33_GPa": 422}, "ions'_part_of_e33_C_per_m2": {"linear": -2.23, "between strains of ±0.5%": -2.23}}}, "tetragonal (P4₂/nmc)": {"mean_static_permittivity": {"r²SCAN+rVV10": 44.4, "r²SCAN": 55.5, "PBEsol": 43.7, "LDA": 36.1, "HSE06": 42.2}, "static_permittivity's_principal_values": {"r²SCAN+rVV10": [21.5, 48.4, 63.2], "r²SCAN": [21.4, 55.6, 89.4], "PBEsol": [22.8, 48.7, 59.5], "LDA": [23.1, 40.4, 44.8], "HSE06": [21.1, 43.7, 61.8]}, "mean_optical_permittivity": {"r²SCAN+rVV10": 4.91, "r²SCAN": 4.87, "PBEsol": 5.34, "LDA": 5.38, "HSE06": 4.55}, "Hill_bulk_and_shear_moduli_GPa": {"r²SCAN+rVV10": [177, 63]}, "gap_eV": {"r²SCAN+rVV10": 3.89, "r²SCAN": 3.94, "PBEsol": 3.53, "LDA": 3.47, "HSE06": 5.36}, "lattice_constants_A": {"r²SCAN+rVV10": [5.194, 5.121, 5.103], "r²SCAN": [5.222, 5.134, 5.117], "PBEsol": [5.18, 5.115, 5.095], "LDA": [5.118, 5.073, 5.054], "HSE06": [5.206, 5.129, 5.109]}, "share_of_Hf_and_Zr_with_eight_bonds_of_those_that_vacancies_allow": {"r²SCAN+rVV10": 0.75, "r²SCAN": 0.71, "PBEsol": 0.75, "LDA": 0.75, "HSE06": 0.67}, "what_explains_them_in_r²SCAN+rVV10": {"volume_per_cation_site_A3": 33.93, "density_g_per_cm3": 7.953, "by_element": {"La": {"coordination": 7.7, "bond_A": 2.426, "bader_charge_e": 2.15, "mean_born_charge_e": 4.25, "shift_against_O_pm_per_MV_per_cm": 2.36}, "Hf": {"coordination": 6.6, "bond_A": 2.135, "bader_charge_e": 2.73, "mean_born_charge_e": 5.29, "shift_against_O_pm_per_MV_per_cm": 2.14}, "Zr": {"coordination": 6.7, "bond_A": 2.154, "bader_charge_e": 2.69, "mean_born_charge_e": 5.38, "shift_against_O_pm_per_MV_per_cm": 1.97}, "Ti": {"coordination": 4.4, "bond_A": 1.887, "bader_charge_e": 2.3, "mean_born_charge_e": 4.78, "shift_against_O_pm_per_MV_per_cm": 0.69}, "O": {"coordination": 3.3, "bond_A": 2.143, "bader_charge_e": -1.35, "mean_born_charge_e": -2.67}}, "largest_shear_stress_that_the_held_shape_leaves_GPa": 0.7, "anions'_mean_tetragonal_shift_along_a_b_c_A": [0.25, 0.08, 0.04], "vacancies'_and_guest_anions'_sites": [{"what": "anion vacancy", "bonded_sites": ["Hf", "Hf", "Ti", "Zr"], "nearest_dopant_A": 2.1}], "effective_polar_frequency_per_cm": 207, "ions'_part_of_the_permittivity_33": {"linear": 51.2, "between fields of ±1 MV/cm": 49.9}}}, "monoclinic (P2₁/c)": {"mean_static_permittivity": {"r²SCAN+rVV10": 19.6, "r²SCAN": 20.1, "PBEsol": 20.5, "LDA": 19.3, "HSE06": 19.4}, "static_permittivity's_principal_values": {"r²SCAN+rVV10": [16.5, 20.2, 21.9], "r²SCAN": [17.1, 20.8, 22.5], "PBEsol": [17.4, 21.0, 23.1], "LDA": [16.4, 19.8, 21.8], "HSE06": [16.8, 19.9, 21.6]}, "mean_optical_permittivity": {"r²SCAN+rVV10": 4.75, "r²SCAN": 4.71, "PBEsol": 5.14, "LDA": 5.16, "HSE06": 4.38}, "Hill_bulk_and_shear_moduli_GPa": {"r²SCAN+rVV10": [164, 88]}, "gap_eV": {"r²SCAN+rVV10": 3.12, "r²SCAN": 3.1, "PBEsol": 2.73, "LDA": 2.74, "HSE06": 4.45}, "lattice_constants_A": {"r²SCAN+rVV10": [5.283, 5.158, 5.23], "r²SCAN": [5.325, 5.183, 5.228], "PBEsol": [5.295, 5.161, 5.215], "LDA": [5.235, 5.115, 5.181], "HSE06": [5.332, 5.186, 5.209]}, "what_explains_them_in_r²SCAN+rVV10": {"angles_deg": [90.0, 90.0, 98.6], "volume_per_cation_site_A3": 35.23, "density_g_per_cm3": 7.661, "by_element": {"La": {"coordination": 6.6, "bond_A": 2.371, "bader_charge_e": 2.15, "mean_born_charge_e": 4.31, "shift_against_O_pm_per_MV_per_cm": 0.63}, "Hf": {"coordination": 6.6, "bond_A": 2.127, "bader_charge_e": 2.72, "mean_born_charge_e": 5.16, "shift_against_O_pm_per_MV_per_cm": 0.56}, "Zr": {"coordination": 6.6, "bond_A": 2.141, "bader_charge_e": 2.68, "mean_born_charge_e": 5.26, "shift_against_O_pm_per_MV_per_cm": 0.6}, "Ti": {"coordination": 5.2, "bond_A": 1.966, "bader_charge_e": 2.31, "mean_born_charge_e": 4.74, "shift_against_O_pm_per_MV_per_cm": 0.52}, "O": {"coordination": 3.3, "bond_A": 2.134, "bader_charge_e": -1.35, "mean_born_charge_e": -2.61}}, "largest_shear_stress_that_the_held_shape_leaves_GPa": 1.9, "vacancies'_and_guest_anions'_sites": [{"what": "anion vacancy", "bonded_sites": ["Hf", "Ti", "Zr"], "nearest_dopant_A": 2.1}], "effective_polar_frequency_per_cm": 332, "ions'_part_of_the_permittivity_33": {"linear": 15.4, "between fields of ±1 MV/cm": 15.4}}}}, "changes": {"from": "Hf0.5Zr0.5O2, stress-free", "the polar phase's mean static permittivity": {"r²SCAN+rVV10": 2.2, "r²SCAN": 2.5, "PBEsol": 2.4, "LDA": 2.2, "HSE06": 2.4, "methods_agree_on_the_sign": "yes"}, "the polar phase's e33, in C/m²": {"r²SCAN+rVV10": -0.11, "r²SCAN": -0.2, "PBEsol": -0.05, "LDA": -0.05, "HSE06": -0.16, "methods_agree_on_the_sign": "yes"}, "the polar phase's d33 with its plane clamped, in pm/V": {"r²SCAN+rVV10": -0.75, "r²SCAN": -1.01, "PBEsol": -0.52, "LDA": -0.48, "HSE06": -0.87, "methods_agree_on_the_sign": "yes"}, "the tetragonal phase's mean static permittivity": {"r²SCAN+rVV10": -15.8, "r²SCAN": -21.8, "PBEsol": -19.7, "LDA": -10.1, "HSE06": -20.7, "methods_agree_on_the_sign": "yes"}, "the monoclinic phase's mean static permittivity": {"r²SCAN+rVV10": 1.1, "r²SCAN": 1.3, "PBEsol": 1.1, "LDA": 0.8, "HSE06": 1.3, "methods_agree_on_the_sign": "yes"}}, "r²SCAN+rVV10_structure_of_the_polar_phase": {"cell_A": [[10.542, 0.0, 0.0], [0.0, 10.126, 0.0], [0.0, 0.0, 10.203]], "fractional_positions": {"La": "0.9909 0.9996 0.9933; 0.5005 0.5096 0.5046", "Hf": "0.9883 0.9936 0.4981; 0.0153 0.7578 0.2467; 0.9803 0.4870 0.5012; 0.0132 0.2600 0.7461; 0.7550 0.7598 0.4876; 0.7358 0.2543 0.5023; 0.5081 0.7634 0.7679; 0.5152 0.7625 0.2430; 0.4826 0.4889 0.0011; 0.5162 0.2556 0.7542; 0.2653 0.9891 0.2517; 0.2308 0.7517 0.9982; 0.2278 0.7566 0.4971; 0.2327 0.2629 0.0050", "Zr": "0.0127 0.7513 0.7462; 0.9811 0.4888 0.9981; 0.0181 0.2611 0.2549; 0.7603 0.9891 0.7400; 0.7646 0.9953 0.2492; 0.7372 0.7573 0.0006; 0.7642 0.4872 0.2519; 0.7291 0.2623 0.0003; 0.4820 0.9962 0.0028; 0.4841 0.9853 0.4993; 0.5123 0.2567 0.2536; 0.2630 0.9895 0.7502; 0.2640 0.4857 0.7512; 0.2656 0.4921 0.2511; 0.2385 0.2576 0.5019", "Ti": "0.7652 0.4925 0.7519", "O": "0.8560 0.8458 0.8599; 0.8886 0.8544 0.6163; 0.8728 0.8586 0.3698; 0.8730 0.8435 0.1276; 0.9244 0.5817 0.8121; 0.7955 0.5842 0.5764; 0.9217 0.5977 0.3309; 0.8123 0.5871 0.0715; 0.8585 0.3563 0.8707; 0.8851 0.3531 0.6222; 0.8659 0.3553 0.3771; 0.8819 0.3588 0.1270; 0.9191 0.0927 0.7904; 0.8107 0.0777 0.5554; 0.9356 0.0912 0.3196; 0.8044 0.1001 0.0808; 0.6135 0.8901 0.8750; 0.6316 0.8451 0.6209; 0.6204 0.8880 0.3755; 0.6320 0.8947 0.1238; 0.6774 0.6387 0.8092; 0.6672 0.6469 0.3407; 0.5658 0.6613 0.0649; 0.6098 0.3899 0.8788; 0.6471 0.3788 0.6402; 0.6245 0.3807 0.3747; 0.6276 0.3971 0.1276; 0.6761 0.1490 0.8298; 0.5726 0.1426 0.5836; 0.6773 0.1531 0.3273; 0.5591 0.1626 0.0743; 0.3658 0.8511 0.8785; 0.3887 0.8473 0.6276; 0.3650 0.8504 0.3761; 0.3851 0.8578 0.1254; 0.4351 0.5863 0.8125; 0.3076 0.5960 0.5761; 0.4268 0.5973 0.3000; 0.3152 0.5872 0.0613; 0.3647 0.3542 0.8779; 0.3812 0.3434 0.6306; 0.3665 0.3560 0.3742; 0.3806 0.3549 0.1255; 0.4272 0.0879 0.8224; 0.3164 0.0829 0.5690; 0.4328 0.0848 0.3236; 0.3115 0.0896 0.0734; 0.1252 0.8767 0.8626; 0.1344 0.8909 0.6193; 0.1150 0.8947 0.3724; 0.1435 0.8799 0.1311; 0.1754 0.6451 0.8248; 0.0581 0.6569 0.5672; 0.1758 0.6573 0.3221; 0.0593 0.6601 0.0671; 0.1127 0.3859 0.8765; 0.1315 0.3927 0.6263; 0.1149 0.3962 0.3802; 0.1328 0.4066 0.1261; 0.1716 0.1481 0.8313; 0.0680 0.1592 0.5709; 0.1855 0.1582 0.3238; 0.0723 0.1808 0.0827"}}, "notes_on_the_results": {"doubts": ["In every method the tetragonal cell has distorted with the cell's own period, and only 67 to 75% of the Hf and Zr that could have eight bonds keep them. That can halve its permittivity."]}, "run_times": ["one phase's search with PET-MAD, and its r²SCAN+rVV10 relaxations in our DFT code, 6 runs (95 atoms): 646 to 2,403 s each on 8 vCPUs (AMD EPYC, Intel Xeon).", "r²SCAN+rVV10 relaxations and responses to fields and strains, for 3 phases, in our DFT code (95 atoms): 10,929 s on 16 vCPUs (Intel Xeon).", "the phases relaxed again in r²SCAN, in our DFT code, with steps from PET-MAD (95 atoms): 261 s on 8 vCPUs (Intel Xeon).", "r²SCAN relaxations and responses to fields and strains, for 3 phases, in our DFT code (95 atoms): 3,157 s on 16 vCPUs (AMD EPYC 9755).", "the phases relaxed again in PBEsol, in our DFT code, with steps from PET-MAD (95 atoms): 219 s on 8 vCPUs (AMD EPYC).", "PBEsol relaxations and responses to fields and strains, for 3 phases, in our DFT code (95 atoms): 1,123 s on 16 vCPUs (AMD EPYC).", "the phases relaxed again in LDA, in our DFT code, with steps from PET-MAD (95 atoms): 198 s on 8 vCPUs (Intel Xeon).", "LDA relaxations and responses to fields and strains, for 3 phases, in our DFT code (95 atoms): 2,291 s on 16 vCPUs (AMD EPYC 9755).", "HSE06 relaxations and responses to fields and strains, for 3 phases, in our DFT code (95 atoms): 24,212 s on 16 vCPUs (Intel Xeon 6975P-C)."]}